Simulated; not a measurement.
{"formula": "CuZn2IrO6", "space_group": "P2_1/c", "property": "surface energy and band edges", "of": {"face": "(0 1 0)", "termination": "half a plane of O, with half a plane of O at 0.51 Å and O at 0.93 Å beneath it as cut"}, "method": {"name": "r²SCAN on a slab", "program": "dft"}, "notes": ["The cut isn't flat, but goes round some atoms.", "The cut breaks 9.5 Cu–O (1.81 to 1.94 Å) and 9.5 Zn–O (2.02 Å) bonds per nm², besides 4.7 Zn–O (2.58 Å) contacts, for the two new faces together.", "The slab is bare and stoichiometric. A learned potential (PET-OMat) chose its cut and starting positions, from which r²SCAN relaxed it, with its middle held.", "The values leave out spin–orbit coupling.", "The remaining notes are on the crystal's structure and ground state.", "r²SCAN binds monovalent Cu in oxides too weakly against divalent Cu and the metal, by about 0.1 eV for each Cu atom in our test against measurement. So it makes Cu₂O unstable against CuO and Cu, though the real one is stable.", "The ground state's band edges weren't searched for again with spin–orbit coupling, so its gap with that may be too wide. The ground state's two gaps alone don't show whether spin–orbit coupling has inverted the bands.", "The magnetic orders were compared without spin–orbit coupling, which is strong on Ir, and can change which is lowest.", "r²SCAN can choose the wrong magnetic order, or give one to a crystal that really has none."], "caution": "Some of these results are doubtful; see the notes after them.", "structure": {"cell": {"a": 4.85, "b": 4.964, "c": 10.036, "beta": 120.01}, "sites": [["Cu", "2a", 0, 0, 0], ["Zn", "4e", 0.2643, 0.0432, 0.7375], ["Ir", "2d", 0.5, 0, 0.5], ["O", "4e", 0.1508, 0.1126, 0.3074], ["O", "4e", 0.2403, 0.6968, 0.0614], ["O", "4e", 0.3946, 0.2005, 0.1056]], "relaxed_in": "r²SCAN", "starting_structure": "a calculated one from the Alexandria database", "slab": {"atoms": 120, "thickness_A": 29.8, "surface_cell": {"a": 4.85, "b": 8.69, "gamma": 91.1}}}, "values": {"surface_energy_J_per_m2": null, "ionisation_energy_eV": null, "electron_affinity_eV": null}, "ground_state": {"method": "r²SCAN", "program": "dft", "energy_above_hull_meV_per_atom": 66, "magnetic_order": "antiferromagnetic"}, "notes_on_the_results": {"notes": ["More than 3.5 Å below the face, neighbouring atoms move 0.5 Å against each other as the slab relaxes, so it may no longer be a piece of this crystal. So its figures are unreliable, and none is given as a value.", "The remaining notes are on the crystal's structure and ground state.", "Without a U, the gap in r²SCAN of a compound with moments on an open d shell can be several times too narrow."], "on_the_method": {"known_error": "None applies, since it gives no value."}}, "run_times": {"this_property": ["The learned potential PET-OMat, first guess at the structure, which DFT may not use (40 atoms): 15 s on 4 vCPUs (AMD EPYC).", "The learned potential PET-OMat, screening and relaxations of candidate slabs, 4 runs: from 90 s (at most 96 atoms, 1 face) to 18 min (at most 200 atoms, 11 faces) on 16 vCPUs (AMD EPYC), summing to 25 min.", "r²SCAN relaxation in a fixed cell, 5 runs (spin-polarised, cell with vacuum): from 1.7 min (80 atoms, 15 k-points, 6 steps) to 11 min (120 atoms, 9 k-points, 7 steps) on 16 vCPUs, summing to 23 min.", "r²SCAN relaxation in a fixed cell, 2 runs (spin-polarised, cell with vacuum): 14 min (120 atoms, 40 k-points, 4 steps) and 28 min (200 atoms, 9 k-points, 9 steps) on 32 vCPUs (Intel Xeon).", "r²SCAN single point, 11 runs (spin-polarised): from 40 s (80 atoms, 8 k-points, cell with vacuum) to 23 min (200 atoms, 9 k-points, cell with vacuum) on 16 vCPUs, summing to 60 min.", "r²SCAN single point (120 atoms, 84 k-points, spin-polarised, cell with vacuum): 24 min on 32 vCPUs (Intel Xeon).", "r²SCAN single point with band energies, 4 runs (spin-polarised): from 14 s (40 atoms, 20 k-points, bands at 1 k-point) to 15 min (200 atoms, 9 k-points, bands at 14 k-points, cell with vacuum) on 16 vCPUs, summing to 21 min.", "r²SCAN single point with band energies (120 atoms, 84 k-points, bands at 29 k-points, spin-polarised, cell with vacuum): 17 min on 32 vCPUs (Intel Xeon).", "HSE06 single point with band energies (40 atoms, 20 k-points, bands at 4 k-points, spin-polarised): 2.5 min on 32 vCPUs (Intel Xeon).", "HSE06 single point, 2 runs (spin-polarised, cell with vacuum): 34 min (80 atoms, 8 k-points) and 52 min (120 atoms, 4 k-points) on 16 vCPUs (Intel Xeon).", "Together these used 103 vCPU-hours.", "These runs were for 3 cuts of its faces together."]}}